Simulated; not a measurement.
{"formula": "Y4Cu3In", "space_group": "Pmm2", "property": "relaxed structure and formation energy", "method": {"name": "r²SCAN", "program": "dft", "known_error": "On alloys and other crystals with few anions or none in our tests, it missed measured formation enthalpies by 0.05 eV per atom and volumes by 1.5% on average. Its competing phases and elements may have used any of our builds. Put on one zero, their energies agreed within 0.13 meV per atom in nine of ten, but about one magnetic run in fifty ended in another state."}, "notes": ["A learned potential took the relaxation's first steps, and DFT finished it. No distortion of lower symmetry was looked for, except any that an order of spins or orbitals brings, so the crystal may be unstable against one.", "In our tests the cohesive energies of 22 transition metals missed by 0.4 eV per atom on average, and a compound carries its elements' errors in proportion.", "The states at the Fermi level are averaged over about 0.1 eV.", "A label such as Y1 counts that element's sites, in the structure's order.", "The formation energy is relative to hcp Y (ferromagnetic in r²SCAN, unlike the real metal; the moments lower that metal by about 40 meV per Y atom), fcc Cu and tetragonal In.", "Our list of phases has no other structure of this formula, so none was compared."], "values": {"formation_energy_eV_per_atom": -0.289, "energy_above_hull_meV_per_atom": 66, "cohesive_energy_eV_per_atom": 4.11, "band_gap_eV": 0.0, "states_at_fermi_level_per_eV_per_atom": 0.7, "unenhanced_sommerfeld_coefficient_mJ_per_K2_per_mol_of_atoms": 1.65, "density_g_per_cm3": 5.92, "volume_Å3_per_atom": 23.19, "magnetic_order": "ferrimagnetic", "kind_of_order_is_decided_in_this_method": false, "net_moment_μB_per_formula_unit": 0.15, "dimensions_of_bonding": 3, "is_polar": true, "nearest_neighbours_Å": {"Cu–Cu": 2.66, "Cu–In": 2.78, "Y–Cu": 2.83}, "neighbours": {"Y1": "3 Cu (1 at 3.00 and 2 at 3.20 Å), 4 In at 3.11 Å and 6 Y (4 at 3.75 and 2 at 3.80 Å)", "Y2": "5 Cu (1 at 2.91 and 4 at 3.09 Å), 2 In at 3.15 Å and 4 Y at 3.66 Å", "Y3": "7 Cu (2 at 2.87, 4 at 3.04 and 1 at 3.07 Å) and 6 Y (2 at 3.63 and 4 at 3.66 Å)", "Y4": "6 Cu (2 at 2.83 and 4 at 3.03 Å), 1 In at 3.27 Å and 8 Y (2 at 3.63, 4 at 3.75 and 2 at 3.80 Å)", "Cu1 and Cu2": "2 Cu at 2.66 Å and 7 Y at 2.83 to 3.04 Å", "Cu3": "2 In at 2.78 Å (109° apart) and 7 Y (1 at 3.07, 4 at 3.09 and 2 at 3.20 Å)", "In": "2 Cu at 2.78 Å (109° apart) and 7 Y (4 at 3.11, 2 at 3.15 and 1 at 3.27 Å)"}, "shortest_distances_of_other_pairs_Å": {"In–In": 3.8}, "lowest_mixture_of_other_formulas": [{"formula": "YCu", "space_group": "Pnma", "share_of_atoms": 0.583, "formation_energy_eV_per_atom": -0.242, "structure_is_from": "the Materials Project"}, {"formula": "Y3In2", "space_group": "I4/mcm", "share_of_atoms": 0.208, "formation_energy_eV_per_atom": -0.592, "structure_is_by_analogy": true}, {"formula": "Y2Cu2In", "space_group": "P4/mbm", "share_of_atoms": 0.208, "formation_energy_eV_per_atom": -0.433, "structure_is_from": "the Materials Project"}], "energy_above_that_mixture_meV_per_atom": 66}, "structure": {"cell": {"a": 3.801, "b": 4.522, "c": 10.79}, "sites": [["Y", "1a", 0, 0, 0], ["Y", "1b", 0, 0.5, 0.322], ["Y", "1c", 0.5, 0, 0.5229], ["Y", "1d", 0.5, 0.5, 0.7857], ["Cu", "1a", 0, 0, 0.722], ["Cu", "1b", 0, 0.5, 0.5914], ["Cu", "1c", 0.5, 0, 0.2386], ["In", "1d", 0.5, 0.5, 0.089]], "relaxed_in": "r²SCAN", "before_relaxation": {"source": "a guess, made by putting other elements into a known structure and scaling its cell", "space_group": "Pmm2", "cell": {"a": 3.751, "b": 4.531, "c": 10.969}, "sites": [["Y", "1a", 0, 0, 0], ["Y", "1b", 0, 0.5, 0.31], ["Y", "1c", 0.5, 0, 0.5152], ["Y", "1d", 0.5, 0.5, 0.7881], ["Cu", "1a", 0, 0, 0.7197], ["Cu", "1b", 0, 0.5, 0.5842], ["Cu", "1c", 0.5, 0, 0.2224], ["In", "1d", 0.5, 0.5, 0.0847]]}}, "notes_on_the_results": {"notes": ["The hull is built from a list of measured and predicted phases of these elements, in the same method. Most of those were relaxed by a learned potential and then loosely by DFT, which in a few left the potential's cell as it was. Unlike the crystal, the competing phases and elements weren't searched for opposed orders of spins that no one atom holds, which could lower some of them.", "The magnetic order is undecided, since the lowest states are too close to rank with confidence. Each spin is spread over several atoms or lies between them. The spin density's absolute value adds up to 1.32 μB per formula unit, and the moments within atomic spheres, without their signs, to 0.36. The state that counts as parallel spins has a net moment of 0.87 μB per formula unit, though part of that state's own spin density is opposed, so that its absolute value adds up to 1.23. DFT often gives a metal weak moments that the real one lacks, so this one's may not be real."]}, "run_times": {"relaxation_and_ground_state": ["The learned potential PET-MAD, first guess at the structure, which DFT may not use (8 atoms): 12 s on 4 vCPUs (AMD EPYC).", "r²SCAN single point, 9 runs (8 atoms): from 13 s (168 k-points, light settings) to 46 s (192 k-points, spin-polarised, light settings) on 4 vCPUs, summing to 5.0 min.", "r²SCAN single point, 5 runs (spin-polarised): from 18 s (16 atoms, 96 k-points, light settings) to 1.8 min (16 atoms, 84 k-points, light settings) on 16 vCPUs (AMD EPYC), summing to 4.6 min.", "r²SCAN relaxation, 5 runs (8 atoms): from 13 s (210 k-points, 4 steps) to 73 s (480 k-points, spin-polarised, 4 steps) on 16 vCPUs (AMD EPYC), summing to 3.0 min.", "r²SCAN single point, 28 runs (spin-polarised): from 15 s (8 atoms, 96 k-points, light settings) to 16 min (16 atoms, 240 k-points) on 4 vCPUs (Intel Xeon), summing to 97 min.", "r²SCAN single point, 3 runs (16 atoms, 600 k-points, spin-polarised): 5.8 to 13 min each on 16 vCPUs (Intel Xeon), summing to 30 min.", "r²SCAN single point (16 atoms, 48 k-points, spin-polarised, light settings): 63 s on 4 vCPUs (Intel Xeon).", "r²SCAN single point with band energies (16 atoms, 240 k-points, bands at 138 k-points, spin-polarised): 6.9 min on 4 vCPUs (Intel Xeon).", "Together these used 17 vCPU-hours."]}}